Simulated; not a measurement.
{"material": "amorphous SiO₂/largely crystalline HfO₂ with an oxide layer of 75% Pb and 25% Sm", "family": "dipole layers between amorphous silica and largely crystalline hafnia", "design": {"dopant": "Pb", "codopant": "Sm", "share": 25}, "added_cations_1e14_per_cm2": {"Pb": 5.44, "Sm": 1.81}, "method": "Learned potentials made this structure. NEP89 quenched the two films, and PET-MAD relaxed them, and then, with every mass set to 25 u, melted the middle of the stack at 5000 K, held it at 3200 K for 4.5 ps, cooled it to 1400 K in 9 ps and then to 100 K, and relaxed it. r²SCAN in our DFT code at 500 eV (PAW, Γ point, dipole correction) then relaxed it for up to 12 steps, towards 0.12 eV/Å. Atoms tagged 0 stayed where the potentials put them, and those tagged 2 moved as one body. The undoped stacks' and crystalline oxides' values were calculated beforehand in our DFT code, with the same PAW files. A threshold shift is the vacuum step of a blank, which is the same stack with a layer of HfO₂, less this stack's. The learned potential is poor for open 4f shells, so it melted Y in place of Sm, and only the DFT relaxation tells the two apart. There Sm is trivalent, with its 4f electrons held in the core, so their levels are left out of the gap.", "check_against_measurements": "This method missed its check: for six elements, differences between mean shifts were 0.32 V off, where 0.25 was allowed and predicting no change gives 0.44. That supports a large change's direction, and not its size. The other quantities are unchecked. No measured shift was compared for Pb. No measured shift was compared for Sm.", "limits": "There is no silicon channel, gate metal or fixed charge, and the layer was put at the interface by hand. The potentials have no explicit long-range electrostatics. PET-MAD's energies favour large dipoles more than r²SCAN's do, so it probably exaggerates differences between layers. The slab's free faces can set its gap. The melt's height is fixed by an assumed volume for each oxide, which the added thickness mostly repeats.", "note": "This is one small glass. Its step scatters from glass to glass by 0.6 to 1.2 V, depending on the layer, so only the mean of many is a prediction. A state's shares are as our DFT code divides it among the atoms, and another division would give other shares.", "caution": "Some of these results are doubtful; see the notes after them.", "zero_of_the_shifts": "The blank only adds HfO₂ to HfO₂, which should shift nothing, yet its vacuum step lies 0.26 ± 0.05 V from that of the stack with no layer, for an unknown cause. So the zero of these shifts is unsure by about that much, and those from the blank were mostly more negative than the measured ones.", "threshold_shift_of_all_cells_V": {"mean": -0.701, "standard_error": 0.072, "cells": 126, "mean_from_the_stack_with_no_layer": -0.436}, "r2SCAN": {"vacuum_step_hafnia_less_silica_eV": -0.212, "slab_gap_eV": 3.172, "highest_filled_state_shares": {"Si": 0.0, "O": 0.79, "Hf": 0.03, "Pb": 0.17, "Sm": 0.01}, "lowest_empty_state_shares": {"Si": 0.01, "O": 0.38, "Hf": 0.04, "Pb": 0.57, "Sm": 0.0}, "threshold_shift_V": -0.64, "largest_force_left_eV_per_angstrom": 0.063, "dopants": {"Pb": {"effective_coordination_number": 3.9, "oxygen_bond_angstrom": 2.383, "share_of_its_oxygens_on_Si": 0.36, "share_of_its_oxygens_on_Hf": 0.73}, "Sm": {"effective_coordination_number": 5.29, "oxygen_bond_angstrom": 2.323, "share_of_its_oxygens_on_Si": 0.25, "share_of_its_oxygens_on_Hf": 0.67}}, "Si_O_Si_bridges": 43, "oxygens_on_one_Si": 9, "O_O_bonds": 0}, "structure_from_the_learned_potentials": {"cell_angstrom": [10.5, 10.5, 30.0], "elements": "Si O Si O O O O O O Si O O O O Si Si O Si O Si O O O O Si O Si Si O O Si O O Si Si Si O O O Si O Si O O O Si Si Si Si O O O O O O O O O O O Si Si O O Si O O Si O O O O O O O Hf Hf O O Hf O O O Hf O O Hf O Hf O O Hf O Hf O O Hf Hf O O Hf O O Hf O O O O Hf Hf Hf O O O O O Hf O Hf O O O O O O O O Hf Hf O O O Hf Hf Hf O O O O O O Hf Hf O Pb Pb O O O O Pb Pb O Sm Pb O O Pb Sm O O", "tags": "00010100001101010001111001111001111101100101001000011001000111011110001111212111112121212121211111221211212122221112212222211211122122121222122211111111111111111", "positions_angstrom": [[9.522, 5.212, 6.676], [1.116, 10.161, 7.886], [8.882, 2.516, 6.669], [2.568, 10.07, 12.698], [2.77, 6.05, 5.843], [8.165, 2.815, 12.808], [8.828, 3.955, 5.892], [6.67, 3.954, 9.242], [2.35, 8.626, 5.961], [1.227, 9.735, 6.297], [2.197, 8.967, 15.102], [1.579, 6.625, 16.259], [7.623, 1.512, 6.402], [4.715, 8.29, 10.333], [9.323, 7.994, 6.615], [3.347, 4.448, 9.425], [2.025, 3.406, 5.581], [4.542, 7.228, 9.126], [2.175, 1.933, 7.632], [3.122, 0.392, 11.401], [8.746, 1.313, 10.728], [0.785, 1.866, 9.74], [2.63, 1.943, 11.698], [5.944, 7.46, 8.308], [6.15, 8.318, 6.928], [6.158, 2.484, 11.219], [1.418, 8.232, 16.361], [0.125, 8.354, 9.455], [2.635, 0.148, 9.859], [8.635, 5.38, 8.043], [1.447, 2.0, 6.174], [7.049, 9.738, 10.624], [6.214, 4.566, 13.131], [5.622, 9.288, 11.228], [9.099, 2.717, 11.481], [1.419, 2.769, 10.951], [1.71, 0.561, 5.453], [4.217, 3.102, 9.632], [5.963, 8.558, 12.621], [3.375, 7.465, 6.412], [9.518, 6.581, 5.833], [6.523, 3.042, 12.718], [7.717, 8.217, 6.508], [4.222, 5.768, 9.784], [3.365, 7.484, 8.037], [2.111, 4.739, 6.557], [3.037, 10.092, 14.275], [8.258, 4.146, 9.019], [6.875, 0.624, 7.568], [3.033, 4.495, 7.852], [9.944, 7.774, 8.121], [5.625, 2.135, 13.737], [0.16, 2.88, 11.972], [5.924, 9.937, 7.02], [8.842, 2.826, 8.267], [9.682, 9.443, 10.173], [4.935, 7.755, 5.956], [0.576, 4.932, 7.055], [10.242, 9.147, 5.927], [1.316, 7.722, 10.141], [8.378, 10.404, 10.017], [5.765, 2.703, 9.673], [5.98, 1.523, 8.56], [10.348, 8.652, 16.177], [6.104, 9.112, 14.158], [8.897, 4.022, 10.506], [1.967, 8.708, 17.8], [1.67, 0.915, 8.784], [10.326, 1.927, 6.297], [8.086, 10.448, 8.413], [2.042, 4.164, 10.388], [4.59, 9.704, 14.479], [3.052, 0.703, 19.092], [9.758, 9.099, 19.338], [1.379, 4.607, 24.542], [3.085, 1.479, 17.051], [8.384, 6.052, 23.012], [0.619, 3.972, 16.64], [6.807, 9.354, 19.924], [10.019, 2.412, 20.49], [1.256, 0.992, 20.855], [1.265, 0.624, 17.179], [6.627, 2.216, 22.536], [10.341, 7.437, 20.393], [1.372, 2.163, 24.479], [4.287, 2.904, 16.148], [3.128, 3.459, 24.118], [8.36, 3.499, 20.367], [6.629, 3.466, 24.122], [9.947, 1.212, 18.842], [4.882, 9.857, 24.539], [8.263, 0.07, 19.155], [10.126, 7.459, 22.521], [1.146, 10.23, 19.107], [8.485, 0.938, 20.971], [4.714, 0.301, 17.232], [8.822, 7.71, 17.344], [3.184, 7.185, 20.255], [6.632, 10.186, 22.725], [8.385, 9.864, 24.536], [5.057, 10.422, 19.233], [3.132, 4.93, 22.727], [1.39, 6.141, 20.76], [6.608, 7.381, 20.269], [10.129, 10.185, 22.715], [4.472, 8.521, 19.457], [3.127, 2.209, 22.531], [4.711, 5.741, 16.087], [4.882, 0.8, 23.016], [10.132, 8.713, 24.105], [1.38, 0.797, 23.004], [10.121, 2.213, 22.525], [8.671, 6.278, 15.96], [2.82, 1.075, 14.916], [8.411, 6.654, 20.835], [8.38, 2.171, 24.488], [4.882, 6.048, 23.015], [6.666, 4.073, 16.45], [3.133, 8.711, 24.109], [6.642, 7.464, 22.53], [3.136, 7.457, 22.526], [3.134, 10.182, 22.718], [4.876, 4.609, 24.547], [8.222, 9.748, 17.264], [1.605, 8.64, 20.355], [1.382, 7.416, 24.474], [4.888, 1.026, 20.881], [2.966, 2.435, 20.359], [4.807, 4.375, 17.535], [8.392, 7.42, 24.487], [6.631, 4.936, 22.733], [6.206, 4.256, 18.988], [8.38, 0.804, 23.01], [1.381, 6.043, 23.008], [6.384, 2.791, 20.453], [4.875, 2.166, 24.492], [1.188, 3.49, 20.028], [4.887, 7.417, 24.485], [8.381, 4.614, 24.543], [10.131, 4.93, 22.722], [3.432, 5.947, 18.616], [6.637, 8.714, 24.114], [10.127, 3.46, 24.114], [1.383, 9.857, 24.529], [3.673, 3.198, 14.043], [0.18, 5.299, 15.044], [3.185, 3.171, 18.321], [6.635, 1.368, 18.936], [4.716, 0.138, 11.399], [7.158, 7.048, 18.333], [6.47, 1.407, 15.813], [8.24, 4.469, 18.028], [7.191, 10.242, 14.398], [1.417, 5.007, 18.3], [9.878, 0.364, 15.923], [10.134, 6.597, 18.52], [6.282, 7.829, 15.129], [4.484, 7.823, 16.831], [6.648, 5.671, 14.984], [4.959, 6.394, 20.922], [4.549, 3.524, 20.713]]}, "structure_after_r2SCAN": {"cell_angstrom": [10.5, 10.5, 30.0], "elements": "Si O Si O O O O O O Si O O O O Si Si O Si O Si O O O O Si O Si Si O O Si O O Si Si Si O O O Si O Si O O O Si Si Si Si O O O O O O O O O O O Si Si O O Si O O Si O O O O O O O Hf Hf O O Hf O O O Hf O O Hf O Hf O O Hf O Hf O O Hf Hf O O Hf O O Hf O O O O Hf Hf Hf O O O O O Hf O Hf O O O O O O O O Hf Hf O O O Hf Hf Hf O O O O O O Hf Hf O Pb Pb O O O O Pb Pb O Sm Pb O O Pb Sm O O", "tags": "00010100001101010001111001111001111101100101001000011001000111011110001111212111112121212121211111221211212122221112212222211211122122121222122211111111111111111", "positions_angstrom": [[9.522, 5.212, 6.676], [1.116, 10.161, 7.886], [8.882, 2.516, 6.669], [2.412, 10.018, 12.569], [2.77, 6.05, 5.843], [8.098, 2.812, 12.784], [8.828, 3.955, 5.892], [6.67, 3.954, 9.242], [2.35, 8.626, 5.961], [1.227, 9.735, 6.297], [1.906, 8.941, 14.934], [1.277, 6.6, 16.056], [7.623, 1.512, 6.402], [4.7, 8.3, 10.314], [9.323, 7.994, 6.615], [3.337, 4.45, 9.429], [2.025, 3.406, 5.581], [4.542, 7.228, 9.126], [2.175, 1.933, 7.632], [3.092, 0.371, 11.372], [8.748, 1.302, 10.723], [0.771, 1.852, 9.731], [2.612, 1.929, 11.664], [5.944, 7.46, 8.308], [6.15, 8.318, 6.928], [6.167, 2.359, 11.164], [1.117, 8.201, 16.18], [0.082, 8.312, 9.493], [2.668, 0.153, 9.811], [8.635, 5.38, 8.043], [1.447, 2.0, 6.174], [7.019, 9.735, 10.632], [6.081, 4.541, 12.879], [5.596, 9.272, 11.251], [9.065, 2.716, 11.485], [1.396, 2.76, 10.944], [1.71, 0.561, 5.453], [4.218, 3.114, 9.629], [5.915, 8.49, 12.618], [3.375, 7.465, 6.412], [9.518, 6.581, 5.833], [6.443, 3.0, 12.649], [7.717, 8.217, 6.508], [4.21, 5.772, 9.781], [3.365, 7.484, 8.037], [2.111, 4.739, 6.557], [2.821, 10.034, 14.164], [8.258, 4.146, 9.019], [6.875, 0.624, 7.568], [3.033, 4.495, 7.852], [9.944, 7.774, 8.121], [5.532, 2.157, 13.696], [0.135, 2.867, 11.961], [5.924, 9.937, 7.02], [8.842, 2.826, 8.267], [9.645, 9.413, 10.191], [4.935, 7.755, 5.956], [0.576, 4.932, 7.055], [10.242, 9.147, 5.927], [1.268, 7.66, 10.169], [8.353, 10.394, 10.028], [5.761, 2.7, 9.658], [5.98, 1.523, 8.56], [10.055, 8.647, 16.031], [5.919, 9.097, 14.157], [8.898, 4.024, 10.502], [1.692, 8.659, 17.616], [1.67, 0.915, 8.784], [10.326, 1.927, 6.297], [8.086, 10.448, 8.413], [2.019, 4.155, 10.372], [4.353, 9.585, 14.366], [2.779, 0.617, 18.938], [9.472, 9.024, 19.184], [1.079, 4.506, 24.391], [2.834, 1.401, 16.913], [8.084, 5.952, 22.861], [0.407, 3.874, 16.332], [6.527, 9.243, 19.771], [9.729, 2.31, 20.343], [0.958, 0.885, 20.699], [1.003, 0.586, 17.036], [6.328, 2.116, 22.385], [10.046, 7.36, 20.238], [1.073, 2.063, 24.328], [4.113, 2.806, 16.055], [2.828, 3.359, 23.967], [8.074, 3.402, 20.253], [6.329, 3.366, 23.971], [9.649, 1.132, 18.674], [4.582, 9.757, 24.387], [7.971, -0.022, 19.019], [9.826, 7.358, 22.37], [0.863, 10.15, 18.948], [8.205, 0.834, 20.825], [4.461, 0.203, 17.089], [8.532, 7.676, 17.174], [2.895, 7.094, 20.13], [6.332, 10.086, 22.574], [8.085, 9.764, 24.385], [4.776, 10.322, 19.093], [2.832, 4.83, 22.575], [1.095, 6.062, 20.6], [6.316, 7.274, 20.115], [9.829, 10.085, 22.564], [4.181, 8.425, 19.314], [2.827, 2.109, 22.379], [4.401, 5.634, 15.895], [4.582, 0.7, 22.865], [9.832, 8.612, 23.953], [1.08, 0.697, 22.852], [9.821, 2.112, 22.374], [8.485, 6.233, 15.807], [2.639, 1.022, 14.788], [8.116, 6.551, 20.679], [8.081, 2.07, 24.337], [4.582, 5.948, 22.864], [6.427, 4.071, 16.355], [2.834, 8.611, 23.957], [6.342, 7.364, 22.379], [2.836, 7.357, 22.375], [2.834, 10.082, 22.567], [4.576, 4.509, 24.395], [7.912, 9.705, 17.124], [1.32, 8.549, 20.176], [1.082, 7.316, 24.323], [4.589, 0.923, 20.735], [2.685, 2.344, 20.217], [4.55, 4.327, 17.411], [8.092, 7.32, 24.336], [6.331, 4.836, 22.582], [5.934, 4.2, 18.884], [8.08, 0.704, 22.859], [1.081, 5.943, 22.857], [6.098, 2.697, 20.324], [4.575, 2.066, 24.341], [0.898, 3.38, 19.898], [4.587, 7.316, 24.334], [8.082, 4.514, 24.392], [9.831, 4.83, 22.571], [3.188, 5.89, 18.441], [6.337, 8.614, 23.963], [9.828, 3.36, 23.963], [1.083, 9.757, 24.378], [3.558, 3.217, 13.972], [-0.064, 5.267, 14.798], [2.93, 3.097, 18.18], [6.345, 1.281, 18.806], [4.679, 0.107, 11.444], [6.894, 6.938, 18.177], [6.269, 1.377, 15.832], [7.973, 4.46, 17.953], [6.956, 10.278, 14.336], [1.11, 4.921, 18.102], [9.587, 0.388, 15.824], [9.833, 6.558, 18.362], [6.12, 7.868, 15.185], [4.123, 7.712, 16.738], [6.441, 5.667, 14.815], [4.664, 6.298, 20.776], [4.263, 3.424, 20.584]]}, "notes_on_the_results": {"known_limit": "Where our DFT code holds a lanthanide's 4f shell in the core, it uses pslibrary's PAW files with an added f projector. That projector was set by agreement with VASP, so a repeat in VASP isn't wholly independent. "}, "run_times": ["melt and quench of 2 cells with the learned potential PET-MAD, 64 runs (161 atoms): 2,015 to 6,331 s each on 4 vCPUs (AMD EPYC, Intel Xeon).", "r²SCAN relaxation in our DFT code, 127 runs (161 atoms): 126 to 974 s each on 16 vCPUs (AMD EPYC, Intel Xeon).", "HSE06 single point in our DFT code, 4 runs (161 atoms): 677 to 1,255 s each on 16 vCPUs (AMD EPYC, Intel Xeon)."]}